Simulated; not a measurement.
{"material": "W₂B on Ge(110)", "family": "metallic compounds on silicon and germanium", "design": {"semiconductor": "Ge", "face": "(110)", "contact": "W2B"}, "name": "W₂B on Ge(110)", "semiconductor": "Ge", "semiconductor_face": "(110)", "contact": "W2B", "contact_structure": "relaxed from COD 1511333", "contact_space_group": "I4/mcm", "spin": "none, so any magnetic order is left out", "terminating_element": null, "segregated_element": null, "method": "Periodic cells of alternating semiconductor and contact, each with two interfaces and its own orientation of the contact, which takes the strain. The learned potential PET-MAD chose each cell's endings and arrangement. Our DFT code then relaxed all but the semiconductor's middle in r²SCAN (PAW, 480 eV). A barrier joins r²SCAN's Fermi level to the bulk's HSE06 band edges through the electrostatic potential in that middle, with spin–orbit coupling in the valence edge. It and the interface energy are means of the cell's two interfaces. The interface energy is against the bulk semiconductor and the strained contact, whose strain energy is the learned potential's, at the chemical potentials given, which are in the middle of any range that is left free, and against the pure element for any added atoms. That with no reservoir has each cell at the potentials that favour it least, of those that the two crystals allow. A relaxation has settled once its forces are under 0.12 eV/Å and the next step promises under 0.03 eV, or once they are under 0.35 eV/Å and two steps have gained under 0.03 eV.", "check_against_measurements": {"summary": "This method failed its comparison with measurements on such contacts. Against published barriers of 12 compound contacts on Si and Ge, half of them sputtered nitrides and most with one reading, it was 0.30 eV off (root mean square). The difference between two contacts was 0.36 eV off, which is worse than the 0.26 eV of predicting none, and had the right sign in only 7 of 18 pairs that differ by 0.2 eV or more. Three of the nitrides, including the worst miss, had an amorphous layer at the interface, which the calculation lacks, but it fails without them too. SiGe and interface energies are unchecked. So these values are this method's, and aren't known to be a real contact's.", "properties": {}}, "known_limit": "In the comparison with measurements, six of the seven contacts on Ge whose electron barriers were calculated under 0.35 eV measure 0.49 to 0.60 eV. So a low calculated electron barrier on Ge, or a high one for holes, is probably not a real contact's.", "notes": ["every interface is clean and at 0 K; the search lets the outer 3 to 4 Å of each crystal mix, which for a reactive metal can take up most or all of the contact, as that may be only 11 Å thick", "the search is short and can miss the lowest arrangement, and the barriers have no image lowering or band bending", "the k-mesh is shifted to leave out the zone's centre, so states at a band's very edge aren't sampled; a negative barrier means that the Fermi level lies in the band, and its size is rough", "VASP supplied the band edges' small steps from the k-mesh to the true extrema, and the spin–orbit shift"], "caution": "Some of these results are doubtful; see the notes after them.", "electron_barrier_eV": 0.48, "hole_barrier_eV": 0.17, "hse06_band_gap_eV": 0.65, "interface_energy_J_per_m2": 2.05, "interface_energy_with_no_reservoir_J_per_m2": 2.1, "values_are": "means over the cells", "cells_without_a_result": 0, "barrier_standard_error_eV": 0.12, "barrier_standard_error_is": "from these cells' scatter", "chemical_potentials_against_the_elements_eV": {"Ge": 0.0, "W": -0.2, "B": -0.4}, "cells": [{"contact_face": "(001)", "contact_strains_percent": [2.1, -3.8], "area_angstrom2": 91.1, "formula": "B29Ge105W60", "electron_barrier_eV": 0.31, "hole_barrier_eV": 0.35, "interface_energy_J_per_m2": 1.75, "k_mesh": [4, 2, 1], "largest_force_eV_per_angstrom": 0.1, "relaxation_settled": true, "thickest_mixed_layer_angstrom": 0.0, "contact_atoms": 89, "contact_atoms_over_3.6_angstrom_from_the_semiconductors": 54, "structure_from_the_learned_potential": {"lattice_angstrom": [[-8.027, 0.0, 0.0], [-4.013, -11.351, 0.0], [2.45, 1.441, 38.117]], "species": ["B", "B", "B", "B", "B", "B", "W", "W", "W", "W", "W", "W", "W", "W", "W", "W", "W", "W", "B", "B", "Ge", "Ge", "Ge", "Ge", "Ge", "Ge", "Ge", "Ge", "Ge", "Ge", "Ge", "Ge", "Ge", "Ge", "Ge", "Ge", "Ge", "Ge", "Ge", "Ge", "Ge", "Ge", "Ge", "Ge", "Ge", "Ge", "Ge", "Ge", "Ge", "Ge", "Ge", "Ge", "Ge", "Ge", "Ge", "Ge", "Ge", "Ge", "Ge", "Ge", "Ge", "Ge", "Ge", "Ge", "Ge", "Ge", "Ge", "Ge", "Ge", "Ge", "Ge", "Ge", "Ge", "Ge", "Ge", "Ge", "Ge", "Ge", "Ge", "Ge", "Ge", "Ge", "Ge", "Ge", "Ge", "Ge", "Ge", "Ge", "Ge", "Ge", "Ge", "Ge", "Ge", "Ge", "Ge", "Ge", "Ge", "Ge", "Ge", "Ge", "Ge", "Ge", "Ge", "Ge", "Ge", "Ge", "Ge", "Ge", "Ge", "Ge", "Ge", "Ge", "Ge", "Ge", "Ge", "Ge", "Ge", "Ge", "Ge", "Ge", "Ge", "Ge", "Ge", "Ge", "Ge", "B", "B", "B", "W", "W", "W", "W", "W", "W", "W", "W", "W", "W", "W", "W", "B", "B", "B", "B", "B", "B", "W", "W", "W", "W", "W", "W", "W", "W", "W", "W", "W", "W", "B", "B", "B", "B", "B", "B", "W", "W", "W", "W", "W", "W", "W", "W", "W", "W", "W", "W", "B", "B", "B", "B", "B", "B", "W", "W", "W", "W", "W", "W", "W", "W", "W", "W", "W", "W"], "cartesian_positions_angstrom": [[-2.918, 0.028, -15.616], [-6.897, -3.742, -15.551], [-2.875, -3.764, -15.436], [-6.928, -7.521, -15.426], [-2.892, -7.514, -15.449], [-6.932, 0.028, -15.377], [-3.591, -9.402, -14.318], [-8.892, -8.149, -14.313], [-3.513, -1.858, -14.301], [-6.308, -9.454, -14.319], [-4.962, -6.921, -14.292], [-0.95, -0.545, -14.296], [-7.546, -5.602, -14.264], [-8.932, -10.743, -14.27], [-6.254, -1.886, -14.244], [-2.255, -5.626, -14.225], [-8.876, -3.156, -14.226], [-4.846, -4.31, -14.185], [-6.925, -7.543, -13.486], [-10.961, -11.314, -13.481], [-6.964, -11.31, -12.638], [-6.826, -3.883, -12.466], [-2.657, -3.641, -12.458], [-10.093, -9.24, -12.261], [-4.912, -8.596, -12.173], [-3.777, -6.185, -12.158], [-9.01, -6.724, -12.156], [-7.969, -1.501, -12.152], [-4.762, -2.109, -11.91], [-7.722, -11.304, -10.189], [-6.306, -4.331, -10.061], [-9.85, -10.1, -10.024], [-5.723, -9.81, -10.045], [-7.877, -0.127, -10.025], [-2.185, -4.135, -9.985], [-8.328, -5.748, -9.966], [-4.174, -5.529, -9.873], [-3.984, -1.364, -8.105], [-6.032, -2.834, -8.079], [-10.042, -8.582, -8.066], [-3.997, -7.101, -8.01], [-5.978, -8.485, -8.004], [-2.014, -2.779, -7.983], [-8.068, -7.161, -7.996], [-8.017, -1.434, -7.983], [-10.033, -9.932, -6.02], [-6.02, -9.932, -6.02], [-6.02, -4.257, -6.02], [-2.007, -4.257, -6.02], [-8.027, -5.676, -6.02], [-4.013, -5.676, -6.02], [-8.027, -11.351, -6.02], [-4.013, -11.351, -6.02], [-8.027, -7.095, -4.013], [-4.013, -7.095, -4.013], [-4.013, -1.419, -4.013], [-8.027, -1.419, -4.013], [-6.02, -2.838, -4.013], [-2.007, -2.838, -4.013], [-6.02, -8.514, -4.013], [-10.033, -8.514, -4.013], [-6.02, -4.257, -2.007], [-2.007, -4.257, -2.007], [-6.02, -9.932, -2.007], [-10.033, -9.932, -2.007], [-8.027, -11.351, -2.007], [-4.013, -11.351, -2.007], [-4.013, -5.676, -2.007], [-8.027, -5.676, -2.007], [-4.013, -1.419, 0.0], [-8.027, -1.419, 0.0], [-4.013, -7.095, 0.0], [-8.027, -7.095, 0.0], [-6.02, -8.514, 0.0], [-10.033, -8.514, 0.0], [-2.007, -2.838, 0.0], [-6.02, -2.838, 0.0], [-6.02, -9.932, 2.007], [-10.033, -9.932, 2.007], [-2.007, -4.257, 2.007], [-6.02, -4.257, 2.007], [-4.013, -5.676, 2.007], [-8.027, -5.676, 2.007], [-4.013, -11.351, 2.007], [-8.027, -11.351, 2.007], [-4.013, -7.095, 4.013], [-8.027, -7.095, 4.013], [-8.027, -1.419, 4.013], [-4.013, -1.419, 4.013], [-2.007, -2.838, 4.013], [-6.02, -2.838, 4.013], [-10.033, -8.514, 4.013], [-6.02, -8.514, 4.013], [-2.007, -4.257, 6.02], [-6.02, -4.257, 6.02], [-10.033, -9.932, 6.02], [-6.02, -9.932, 6.02], [-4.013, -11.351, 6.02], [-8.027, -11.351, 6.02], [-8.027, -5.676, 6.02], [-4.013, -5.676, 6.02], [-2.039, -2.775, 7.985], [-6.012, -2.774, 7.987], [-8.01, -7.171, 7.982], [-10.025, -8.521, 8.022], [-8.037, -1.414, 8.026], [-6.01, -8.558, 8.04], [-4.028, -7.108, 8.072], [-4.008, -1.321, 8.117], [-2.022, -4.328, 9.855], [-6.181, -4.309, 9.865], [-11.994, -11.245, 9.958], [-9.885, -9.999, 9.973], [-8.118, -5.811, 9.983], [-4.108, -5.615, 10.046], [-5.998, -9.858, 10.136], [-3.911, -0.17, 10.353], [-6.295, -3.311, 12.088], [-5.595, -8.332, 12.145], [-10.102, -8.937, 12.185], [-1.584, -3.849, 12.206], [-7.667, -0.507, 12.28], [-4.201, -2.023, 12.383], [-8.359, -6.213, 12.453], [-4.354, -6.025, 12.483], [-8.545, -2.289, 13.446], [-4.539, -9.907, 13.445], [-8.481, -9.885, 13.504], [-6.438, -6.679, 14.194], [-3.784, -7.974, 14.191], [-6.428, -1.733, 14.218], [-2.426, -5.494, 14.206], [-7.795, -4.24, 14.209], [-5.054, -4.211, 14.251], [-10.505, -10.49, 14.254], [-9.09, -7.916, 14.282], [-2.515, -2.872, 14.316], [-6.514, -9.32, 14.319], [-3.854, -0.426, 14.353], [-1.176, -0.412, 14.376], [-8.456, -2.337, 15.378], [-4.453, -9.852, 15.431], [-8.536, -9.848, 15.41], [-4.445, -6.106, 15.434], [-4.489, -2.325, 15.598], [-8.447, -6.069, 15.54], [-7.808, -8.005, 16.662], [-3.789, -4.232, 16.658], [-7.836, -0.433, 16.656], [-2.457, -6.686, 16.634], [-6.508, -2.915, 16.643], [-6.49, -10.474, 16.713], [-2.424, -1.704, 16.713], [-10.486, -9.263, 16.65], [-6.43, -5.492, 16.627], [-5.126, -0.378, 16.677], [-5.103, -7.978, 16.628], [-9.118, -4.164, 16.641], [-4.47, -2.313, 17.749], [-4.465, -9.878, 17.844], [-8.467, -6.082, 17.773], [-8.475, -9.875, 17.975], [-4.459, -6.094, 17.9], [-8.474, -2.304, 17.952], [-7.821, -4.222, 19.05], [-3.811, -0.457, 19.076], [-3.811, -7.997, 19.044], [-2.482, -2.917, 19.079], [-10.509, -10.48, 19.051], [-6.483, -6.681, 19.04], [-6.444, -9.26, 19.073], [-2.434, -5.486, 19.044], [-6.44, -1.715, 19.059], [-9.134, -7.946, 19.041], [-5.112, -4.167, 19.052], [-1.106, -0.395, 19.082], [-8.476, -9.869, 20.138], [-4.464, -6.08, 20.177], [-8.474, -2.321, 20.196], [-8.472, -6.089, 20.283], [-4.461, -2.308, 20.367], [-4.464, -9.876, 20.334], [-7.807, -0.445, 21.453], [-7.833, -7.996, 21.45], [-3.804, -4.221, 21.465], [-6.51, -10.484, 21.459], [-2.471, -6.687, 21.441], [-6.481, -2.906, 21.476], [-6.469, -5.476, 21.451], [-2.42, -1.719, 21.49], [-10.451, -9.262, 21.428], [-9.123, -4.194, 21.475], [-5.112, -0.376, 21.47], [-5.127, -7.948, 21.43]]}, "structure_relaxed_in_r2scan": {"lattice_angstrom": [[-8.027, 0.0, 0.0], [-4.013, -11.351, 0.0], [2.529, 1.494, 38.061]], "species": ["B", "B", "B", "B", "B", "B", "W", "W", "W", "W", "W", "W", "W", "W", "W", "W", "W", "W", "B", "B", "Ge", "Ge", "Ge", "Ge", "Ge", "Ge", "Ge", "Ge", "Ge", "Ge", "Ge", "Ge", "Ge", "Ge", "Ge", "Ge", "Ge", "Ge", "Ge", "Ge", "Ge", "Ge", "Ge", "Ge", "Ge", "Ge", "Ge", "Ge", "Ge", "Ge", "Ge", "Ge", "Ge", "Ge", "Ge", "Ge", "Ge", "Ge", "Ge", "Ge", "Ge", "Ge", "Ge", "Ge", "Ge", "Ge", "Ge", "Ge", "Ge", "Ge", "Ge", "Ge", "Ge", "Ge", "Ge", "Ge", "Ge", "Ge", "Ge", "Ge", "Ge", "Ge", "Ge", "Ge", "Ge", "Ge", "Ge", "Ge", "Ge", "Ge", "Ge", "Ge", "Ge", "Ge", "Ge", "Ge", "Ge", "Ge", "Ge", "Ge", "Ge", "Ge", "Ge", "Ge", "Ge", "Ge", "Ge", "Ge", "Ge", "Ge", "Ge", "Ge", "Ge", "Ge", "Ge", "Ge", "Ge", "Ge", "Ge", "Ge", "Ge", "Ge", "Ge", "Ge", "Ge", "B", "B", "B", "W", "W", "W", "W", "W", "W", "W", "W", "W", "W", "W", "W", "B", "B", "B", "B", "B", "B", "W", "W", "W", "W", "W", "W", "W", "W", "W", "W", "W", "W", "B", "B", "B", "B", "B", "B", "W", "W", "W", "W", "W", "W", "W", "W", "W", "W", "W", "W", "B", "B", "B", "B", "B", "B", "W", "W", "W", "W", "W", "W", "W", "W", "W", "W", "W", "W"], "cartesian_positions_angstrom": [[-2.97, -0.054, -15.543], [-6.957, -3.812, -15.504], [-2.938, -3.852, -15.344], [-6.987, -7.605, -15.359], [-2.959, -7.579, -15.341], [-6.998, -0.039, -15.323], [-3.653, -9.466, -14.273], [-8.965, -8.242, -14.284], [-3.555, -1.938, -14.246], [-6.388, -9.547, -14.239], [-5.014, -6.994, -14.26], [-1.026, -0.616, -14.235], [-7.591, -5.668, -14.215], [-8.983, -10.837, -14.205], [-6.329, -1.968, -14.194], [-2.301, -5.702, -14.169], [-8.95, -3.224, -14.188], [-4.957, -4.394, -14.149], [-6.998, -7.613, -13.423], [-11.023, -11.378, -13.417], [-7.011, -11.42, -12.566], [-6.914, -3.924, -12.446], [-2.722, -3.682, -12.414], [-10.129, -9.316, -12.242], [-5.029, -8.618, -12.165], [-3.898, -6.139, -12.167], [-8.922, -6.765, -12.167], [-8.077, -1.548, -12.098], [-4.835, -2.108, -11.933], [-7.665, -11.265, -10.141], [-6.322, -4.324, -10.044], [-9.832, -10.109, -9.988], [-5.663, -9.789, -10.019], [-7.849, -0.132, -10.0], [-2.202, -4.163, -9.987], [-8.344, -5.764, -9.974], [-4.194, -5.548, -9.852], [-3.976, -1.375, -8.095], [-6.037, -2.831, -8.072], [-10.04, -8.576, -8.05], [-3.994, -7.103, -7.994], [-5.974, -8.475, -7.99], [-2.013, -2.794, -7.989], [-8.069, -7.158, -7.997], [-8.025, -1.44, -7.969], [-10.033, -9.932, -6.02], [-6.02, -9.932, -6.02], [-6.02, -4.257, -6.02], [-2.007, -4.257, -6.02], [-8.027, -5.676, -6.02], [-4.013, -5.676, -6.02], [-8.027, -11.351, -6.02], [-4.013, -11.351, -6.02], [-8.027, -7.095, -4.013], [-4.013, -7.095, -4.013], [-4.013, -1.419, -4.013], [-8.027, -1.419, -4.013], [-6.02, -2.838, -4.013], [-2.007, -2.838, -4.013], [-6.02, -8.514, -4.013], [-10.033, -8.514, -4.013], [-6.02, -4.257, -2.007], [-2.007, -4.257, -2.007], [-6.02, -9.932, -2.007], [-10.033, -9.932, -2.007], [-8.027, -11.351, -2.007], [-4.013, -11.351, -2.007], [-4.013, -5.676, -2.007], [-8.027, -5.676, -2.007], [-4.013, -1.419, 0.0], [-8.027, -1.419, 0.0], [-4.013, -7.095, 0.0], [-8.027, -7.095, 0.0], [-6.02, -8.514, 0.0], [-10.033, -8.514, 0.0], [-2.007, -2.838, 0.0], [-6.02, -2.838, 0.0], [-6.02, -9.932, 2.007], [-10.033, -9.932, 2.007], [-2.007, -4.257, 2.007], [-6.02, -4.257, 2.007], [-4.013, -5.676, 2.007], [-8.027, -5.676, 2.007], [-4.013, -11.351, 2.007], [-8.027, -11.351, 2.007], [-4.013, -7.095, 4.013], [-8.027, -7.095, 4.013], [-8.027, -1.419, 4.013], [-4.013, -1.419, 4.013], [-2.007, -2.838, 4.013], [-6.02, -2.838, 4.013], [-10.033, -8.514, 4.013], [-6.02, -8.514, 4.013], [-2.007, -4.257, 6.02], [-6.02, -4.257, 6.02], [-10.033, -9.932, 6.02], [-6.02, -9.932, 6.02], [-4.013, -11.351, 6.02], [-8.027, -11.351, 6.02], [-8.027, -5.676, 6.02], [-4.013, -5.676, 6.02], [-2.044, -2.772, 7.983], [-6.016, -2.759, 7.981], [-8.016, -7.175, 7.975], [-10.029, -8.531, 8.03], [-8.044, -1.408, 8.018], [-6.011, -8.553, 8.033], [-4.028, -7.108, 8.064], [-4.005, -1.314, 8.105], [-2.035, -4.32, 9.851], [-6.196, -4.288, 9.854], [-12.011, -11.252, 9.958], [-9.91, -10.007, 9.992], [-8.129, -5.795, 9.967], [-4.129, -5.608, 10.041], [-6.003, -9.867, 10.118], [-3.927, -0.176, 10.354], [-6.219, -3.345, 12.098], [-5.601, -8.347, 12.12], [-10.137, -8.893, 12.157], [-1.614, -3.866, 12.211], [-7.625, -0.594, 12.263], [-4.138, -2.04, 12.353], [-8.331, -6.265, 12.413], [-4.315, -6.03, 12.468], [-8.543, -2.308, 13.398], [-4.526, -9.965, 13.404], [-8.481, -9.918, 13.445], [-6.42, -6.715, 14.125], [-3.768, -8.007, 14.146], [-6.41, -1.765, 14.239], [-2.404, -5.531, 14.163], [-7.796, -4.291, 14.171], [-5.033, -4.228, 14.235], [-10.487, -10.522, 14.227], [-9.054, -7.94, 14.21], [-2.519, -2.893, 14.306], [-6.509, -9.362, 14.269], [-3.861, -0.454, 14.323], [-1.159, -0.439, 14.369], [-8.452, -2.381, 15.328], [-4.446, -9.872, 15.425], [-8.521, -9.872, 15.392], [-4.412, -6.131, 15.348], [-4.475, -2.356, 15.551], [-8.435, -6.102, 15.476], [-7.806, -8.03, 16.636], [-3.774, -4.262, 16.643], [-7.821, -0.474, 16.635], [-2.446, -6.713, 16.601], [-6.51, -2.94, 16.62], [-6.47, -10.482, 16.666], [-2.395, -1.73, 16.688], [-10.467, -9.3, 16.615], [-6.399, -5.531, 16.587], [-5.105, -0.405, 16.656], [-5.078, -7.988, 16.599], [-9.079, -4.193, 16.621], [-4.452, -2.344, 17.722], [-4.445, -9.902, 17.785], [-8.45, -6.11, 17.751], [-8.466, -9.898, 17.949], [-4.441, -6.122, 17.907], [-8.451, -2.326, 17.963], [-7.794, -4.253, 19.035], [-3.803, -0.49, 19.054], [-3.803, -8.037, 19.027], [-2.48, -2.933, 19.058], [-10.513, -10.505, 19.038], [-6.47, -6.716, 19.012], [-6.419, -9.291, 19.052], [-2.406, -5.511, 19.021], [-6.404, -1.739, 19.045], [-9.119, -7.978, 19.019], [-5.089, -4.187, 19.034], [-1.084, -0.401, 19.063], [-8.456, -9.895, 20.122], [-4.449, -6.11, 20.137], [-8.466, -2.343, 20.144], [-8.454, -6.111, 20.273], [-4.436, -2.34, 20.363], [-4.452, -9.896, 20.368], [-7.795, -0.486, 21.44], [-7.826, -8.005, 21.437], [-3.786, -4.264, 21.446], [-6.511, -10.499, 21.472], [-2.456, -6.709, 21.425], [-6.47, -2.925, 21.467], [-6.442, -5.509, 21.439], [-2.39, -1.751, 21.479], [-10.415, -9.296, 21.425], [-9.093, -4.215, 21.463], [-5.089, -0.396, 21.449], [-5.102, -7.969, 21.433]]}}, {"contact_face": "(001)", "contact_strains_percent": [2.1, -3.8], "area_angstrom2": 91.1, "formula": "B30Ge105W60", "electron_barrier_eV": 0.25, "hole_barrier_eV": 0.4, "interface_energy_J_per_m2": 1.85, "k_mesh": [6, 2, 1], "largest_force_eV_per_angstrom": 0.089, "relaxation_settled": true, "thickest_mixed_layer_angstrom": 0.0, "contact_atoms": 90, "contact_atoms_over_3.6_angstrom_from_the_semiconductors": 54, "structure_from_the_learned_potential": {"lattice_angstrom": [[0.0, 5.676, 0.0], [-16.053, 0.0, 0.0], [1.511, 2.641, 38.121]], "species": ["B", "B", "B", "B", "B", "B", "W", "W", "W", "W", "W", "W", "W", "W", "W", "W", "W", "W", "B", "B", "B", "Ge", "Ge", "Ge", "Ge", "Ge", "Ge", "Ge", "Ge", "Ge", "Ge", "Ge", "Ge", "Ge", "Ge", "Ge", "Ge", "Ge", "Ge", "Ge", "Ge", "Ge", "Ge", "Ge", "Ge", "Ge", "Ge", "Ge", "Ge", "Ge", "Ge", "Ge", "Ge", "Ge", "Ge", "Ge", "Ge", "Ge", "Ge", "Ge", "Ge", "Ge", "Ge", "Ge", "Ge", "Ge", "Ge", "Ge", "Ge", "Ge", "Ge", "Ge", "Ge", "Ge", "Ge", "Ge", "Ge", "Ge", "Ge", "Ge", "Ge", "Ge", "Ge", "Ge", "Ge", "Ge", "Ge", "Ge", "Ge", "Ge", "Ge", "Ge", "Ge", "Ge", "Ge", "Ge", "Ge", "Ge", "Ge", "Ge", "Ge", "Ge", "Ge", "Ge", "Ge", "Ge", "Ge", "Ge", "Ge", "Ge", "Ge", "Ge", "Ge", "Ge", "Ge", "Ge", "Ge", "Ge", "Ge", "Ge", "Ge", "Ge", "Ge", "Ge", "Ge", "Ge", "B", "B", "B", "W", "W", "W", "W", "W", "W", "W", "W", "W", "W", "W", "W", "B", "B", "B", "B", "B", "B", "W", "W", "W", "W", "W", "W", "W", "W", "W", "W", "W", "W", "B", "B", "B", "B", "B", "B", "W", "W", "W", "W", "W", "W", "W", "W", "W", "W", "W", "W", "B", "B", "B", "B", "B", "B", "W", "W", "W", "W", "W", "W", "W", "W", "W", "W", "W", "W"], "cartesian_positions_angstrom": [[-10.382, 2.104, -15.514], [-5.047, 2.051, -15.526], [-7.719, 4.915, -15.491], [-15.725, 2.088, -15.439], [-13.027, 4.869, -15.408], [-2.404, 4.92, -15.361], [-13.951, 1.064, -14.298], [-0.607, 0.23, -14.29], [-6.825, 3.074, -14.293], [-8.602, 1.105, -14.284], [-11.246, 0.231, -14.28], [-1.463, 3.01, -14.255], [-4.199, 3.878, -14.252], [-14.836, 3.966, -14.224], [-5.988, 0.229, -14.227], [-3.327, 1.135, -14.196], [-12.135, 2.991, -14.21], [-9.438, 3.922, -14.205], [-15.726, 2.015, -13.501], [-13.021, 4.939, -13.494], [-2.384, 4.953, -13.429], [-7.738, 4.94, -12.551], [-10.283, 1.975, -12.509], [-5.429, 2.151, -12.382], [-13.909, 2.614, -12.2], [-0.453, 4.404, -12.168], [-4.253, 5.352, -12.172], [-11.232, 4.434, -12.154], [-2.784, 2.756, -12.052], [-7.973, 0.023, -10.187], [-14.025, 1.305, -10.127], [-10.01, 1.409, -10.109], [-0.11, 5.685, -10.079], [-11.946, 5.567, -10.023], [-6.019, 1.52, -9.999], [-2.07, 1.514, -9.965], [-4.046, 0.105, -9.791], [-8.046, 4.336, -8.103], [-14.045, 2.772, -8.088], [-10.002, 2.827, -8.077], [-16.023, 4.272, -8.046], [-12.033, 4.192, -8.011], [-6.078, 2.897, -7.998], [-1.975, 2.878, -7.971], [-4.024, 4.2, -7.965], [-14.047, 1.419, -6.02], [-10.033, 1.419, -6.02], [-6.02, 1.419, -6.02], [-2.007, 1.419, -6.02], [-12.04, 0.0, -6.02], [-8.027, 0.0, -6.02], [-4.013, 0.0, -6.02], [0.0, 0.0, -6.02], [-12.04, 4.257, -4.013], [-8.027, 4.257, -4.013], [-4.013, 4.257, -4.013], [0.0, 4.257, -4.013], [-10.033, 2.838, -4.013], [-6.02, 2.838, -4.013], [-2.007, 2.838, -4.013], [-14.047, 2.838, -4.013], [-10.033, 1.419, -2.007], [-6.02, 1.419, -2.007], [-2.007, 1.419, -2.007], [-14.047, 1.419, -2.007], [-8.027, 0.0, -2.007], [-4.013, 0.0, -2.007], [0.0, 0.0, -2.007], [-12.04, 0.0, -2.007], [-8.027, 4.257, 0.0], [-4.013, 4.257, 0.0], [0.0, 4.257, 0.0], [-12.04, 4.257, 0.0], [-6.02, 2.838, 0.0], [-2.007, 2.838, 0.0], [-14.047, 2.838, 0.0], [-10.033, 2.838, 0.0], [-6.02, 1.419, 2.007], [-2.007, 1.419, 2.007], [-14.047, 1.419, 2.007], [-10.033, 1.419, 2.007], [-4.013, 0.0, 2.007], [0.0, 0.0, 2.007], [-12.04, 0.0, 2.007], [-8.027, 0.0, 2.007], [-4.013, 4.257, 4.013], [0.0, 4.257, 4.013], [-12.04, 4.257, 4.013], [-8.027, 4.257, 4.013], [-2.007, 2.838, 4.013], [-14.047, 2.838, 4.013], [-10.033, 2.838, 4.013], [-6.02, 2.838, 4.013], [-2.007, 1.419, 6.02], [-14.047, 1.419, 6.02], [-10.033, 1.419, 6.02], [-6.02, 1.419, 6.02], [0.0, 0.0, 6.02], [-12.04, 0.0, 6.02], [-8.027, 0.0, 6.02], [-4.013, 0.0, 6.02], [-12.064, 4.169, 7.965], [-14.124, 2.878, 7.971], [-2.0, 2.847, 8.024], [-5.979, 2.868, 8.03], [-3.987, 4.255, 8.03], [-8.016, 4.248, 8.055], [-0.039, 4.322, 8.062], [-10.024, 2.816, 8.07], [-12.06, 5.673, 9.845], [-14.04, 1.441, 9.922], [-7.975, 0.107, 9.977], [-2.055, 1.414, 10.015], [-5.908, 1.437, 10.021], [-3.964, 5.563, 10.098], [-0.003, 0.023, 10.13], [-10.091, 1.468, 10.16], [-8.518, 2.815, 12.095], [-13.766, 2.608, 12.115], [-0.022, 4.26, 12.19], [-2.658, 2.406, 12.204], [-7.153, 5.138, 12.209], [-12.336, 5.156, 12.224], [-11.213, 1.906, 12.478], [-6.02, 1.964, 12.476], [-3.622, 4.846, 12.499], [-14.219, 4.762, 13.474], [-8.901, 4.692, 13.545], [-0.881, 1.852, 13.549], [-1.763, 3.804, 14.25], [-7.946, 0.917, 14.251], [-4.435, 2.862, 14.265], [-13.296, 0.918, 14.272], [-5.315, 0.001, 14.271], [-12.405, 3.667, 14.309], [-15.143, 2.824, 14.294], [-10.653, 5.669, 14.314], [-2.659, 0.877, 14.305], [-15.995, 0.051, 14.336], [-7.064, 3.683, 14.355], [-9.795, 2.834, 14.386], [-8.855, 4.718, 15.424], [-14.211, 4.715, 15.43], [-0.89, 1.911, 15.445], [-3.534, 4.69, 15.544], [-6.196, 1.849, 15.554], [-11.56, 1.859, 15.626], [-12.476, -0.004, 16.679], [-7.112, -0.004, 16.676], [-1.732, 0.019, 16.696], [-13.354, 2.866, 16.694], [-7.993, 2.85, 16.705], [-2.615, 2.834, 16.678], [-15.125, 0.916, 16.7], [-9.758, 0.89, 16.691], [-4.425, 0.913, 16.665], [-16.009, 3.756, 16.685], [-10.649, 3.776, 16.73], [-5.304, 3.748, 16.687], [-14.235, 4.721, 17.942], [-8.87, 4.716, 17.955], [-3.526, 4.717, 17.842], [-0.853, 1.882, 17.951], [-11.556, 1.875, 17.845], [-6.2, 1.873, 17.862], [-9.776, 2.837, 19.088], [-4.419, 2.855, 19.076], [-15.123, 2.847, 19.084], [-10.662, 0.018, 19.091], [-5.3, 0.01, 19.072], [-16.013, -0.002, 19.09], [-12.447, 3.75, 19.085], [-7.09, 3.745, 19.088], [-1.771, 3.76, 19.082], [-13.328, 0.916, 19.086], [-7.97, 0.915, 19.086], [-2.65, 0.903, 19.083], [-11.556, 1.878, 20.262], [-6.197, 1.881, 20.281], [-0.86, 1.882, 20.207], [-14.232, 4.718, 20.259], [-8.881, 4.717, 20.268], [-3.527, 4.715, 20.325], [-7.103, 0.013, 21.466], [-1.736, 0.032, 21.486], [-12.453, 0.012, 21.489], [-7.984, 2.849, 21.48], [-2.616, 2.835, 21.496], [-13.337, 2.834, 21.465], [-9.781, 0.917, 21.49], [-4.428, 0.923, 21.476], [-15.146, 0.92, 21.486], [-10.668, 3.751, 21.464], [-5.311, 3.755, 21.471], [-16.029, 3.744, 21.475]]}, "structure_relaxed_in_r2scan": {"lattice_angstrom": [[0.0, 5.676, 0.0], [-16.053, 0.0, 0.0], [1.534, 2.655, 38.119]], "species": ["B", "B", "B", "B", "B", "B", "W", "W", "W", "W", "W", "W", "W", "W", "W", "W", "W", "W", "B", "B", "B", "Ge", "Ge", "Ge", "Ge", "Ge", "Ge", "Ge", "Ge", "Ge", "Ge", "Ge", "Ge", "Ge", "Ge", "Ge", "Ge", "Ge", "Ge", "Ge", "Ge", "Ge", "Ge", "Ge", "Ge", "Ge", "Ge", "Ge", "Ge", "Ge", "Ge", "Ge", "Ge", "Ge", "Ge", "Ge", "Ge", "Ge", "Ge", "Ge", "Ge", "Ge", "Ge", "Ge", "Ge", "Ge", "Ge", "Ge", "Ge", "Ge", "Ge", "Ge", "Ge", "Ge", "Ge", "Ge", "Ge", "Ge", "Ge", "Ge", "Ge", "Ge", "Ge", "Ge", "Ge", "Ge", "Ge", "Ge", "Ge", "Ge", "Ge", "Ge", "Ge", "Ge", "Ge", "Ge", "Ge", "Ge", "Ge", "Ge", "Ge", "Ge", "Ge", "Ge", "Ge", "Ge", "Ge", "Ge", "Ge", "Ge", "Ge", "Ge", "Ge", "Ge", "Ge", "Ge", "Ge", "Ge", "Ge", "Ge", "Ge", "Ge", "Ge", "Ge", "Ge", "Ge", "B", "B", "B", "W", "W", "W", "W", "W", "W", "W", "W", "W", "W", "W", "W", "B", "B", "B", "B", "B", "B", "W", "W", "W", "W", "W", "W", "W", "W", "W", "W", "W", "W", "B", "B", "B", "B", "B", "B", "W", "W", "W", "W", "W", "W", "W", "W", "W", "W", "W", "W", "B", "B", "B", "B", "B", "B", "W", "W", "W", "W", "W", "W", "W", "W", "W", "W", "W", "W"], "cartesian_positions_angstrom": [[-10.392, 2.085, -15.427], [-5.067, 2.044, -15.445], [-7.738, 4.9, -15.437], [-15.735, 2.075, -15.406], [-13.031, 4.855, -15.387], [-2.429, 4.927, -15.349], [-13.982, 1.018, -14.255], [-0.641, 0.234, -14.241], [-6.81, 3.078, -14.231], [-8.623, 1.065, -14.251], [-11.262, 0.228, -14.234], [-1.462, 3.021, -14.266], [-4.203, 3.855, -14.23], [-14.839, 3.954, -14.194], [-6.016, 0.23, -14.161], [-3.347, 1.117, -14.164], [-12.131, 2.965, -14.17], [-9.437, 3.884, -14.15], [-15.746, 2.01, -13.464], [-13.033, 4.916, -13.426], [-2.411, 4.935, -13.386], [-7.744, 4.904, -12.514], [-10.295, 1.95, -12.475], [-5.373, 2.167, -12.347], [-13.904, 2.585, -12.194], [-0.476, 4.417, -12.154], [-4.311, 5.245, -12.147], [-11.205, 4.474, -12.132], [-2.67, 2.616, -12.034], [-7.966, 0.014, -10.184], [-14.018, 1.301, -10.097], [-10.024, 1.394, -10.077], [-0.092, 5.681, -10.054], [-11.956, 5.555, -10.003], [-6.008, 1.52, -9.991], [-2.075, 1.469, -9.914], [-4.058, 0.09, -9.791], [-8.034, 4.335, -8.091], [-14.044, 2.774, -8.07], [-9.998, 2.833, -8.066], [-16.016, 4.271, -8.031], [-12.037, 4.187, -7.996], [-6.065, 2.895, -7.993], [-1.969, 2.887, -7.962], [-4.017, 4.2, -7.956], [-14.047, 1.419, -6.02], [-10.033, 1.419, -6.02], [-6.02, 1.419, -6.02], [-2.007, 1.419, -6.02], [-12.04, 0.0, -6.02], [-8.027, 0.0, -6.02], [-4.013, 0.0, -6.02], [0.0, 0.0, -6.02], [-12.04, 4.257, -4.013], [-8.027, 4.257, -4.013], [-4.013, 4.257, -4.013], [0.0, 4.257, -4.013], [-10.033, 2.838, -4.013], [-6.02, 2.838, -4.013], [-2.007, 2.838, -4.013], [-14.047, 2.838, -4.013], [-10.033, 1.419, -2.007], [-6.02, 1.419, -2.007], [-2.007, 1.419, -2.007], [-14.047, 1.419, -2.007], [-8.027, 0.0, -2.007], [-4.013, 0.0, -2.007], [0.0, 0.0, -2.007], [-12.04, 0.0, -2.007], [-8.027, 4.257, 0.0], [-4.013, 4.257, 0.0], [0.0, 4.257, 0.0], [-12.04, 4.257, 0.0], [-6.02, 2.838, 0.0], [-2.007, 2.838, 0.0], [-14.047, 2.838, 0.0], [-10.033, 2.838, 0.0], [-6.02, 1.419, 2.007], [-2.007, 1.419, 2.007], [-14.047, 1.419, 2.007], [-10.033, 1.419, 2.007], [-4.013, 0.0, 2.007], [0.0, 0.0, 2.007], [-12.04, 0.0, 2.007], [-8.027, 0.0, 2.007], [-4.013, 4.257, 4.013], [0.0, 4.257, 4.013], [-12.04, 4.257, 4.013], [-8.027, 4.257, 4.013], [-2.007, 2.838, 4.013], [-14.047, 2.838, 4.013], [-10.033, 2.838, 4.013], [-6.02, 2.838, 4.013], [-2.007, 1.419, 6.02], [-14.047, 1.419, 6.02], [-10.033, 1.419, 6.02], [-6.02, 1.419, 6.02], [0.0, 0.0, 6.02], [-12.04, 0.0, 6.02], [-8.027, 0.0, 6.02], [-4.013, 0.0, 6.02], [-12.063, 4.168, 7.959], [-14.124, 2.873, 7.969], [-2.01, 2.846, 8.007], [-5.994, 2.871, 8.025], [-4.001, 4.256, 8.02], [-8.027, 4.258, 8.055], [-0.044, 4.297, 8.029], [-10.025, 2.818, 8.059], [-12.075, 5.68, 9.84], [-14.062, 1.404, 9.898], [-7.988, 0.109, 9.989], [-2.065, 1.423, 10.0], [-5.927, 1.453, 10.02], [-3.979, 5.579, 10.075], [-0.028, 0.002, 10.075], [-10.104, 1.453, 10.123], [-8.503, 2.773, 12.134], [-13.84, 2.39, 12.137], [0.007, 4.316, 12.186], [-2.667, 2.354, 12.202], [-7.075, 5.077, 12.172], [-12.198, 5.123, 12.228], [-11.243, 1.968, 12.458], [-6.025, 1.95, 12.481], [-3.597, 4.836, 12.463], [-14.189, 4.78, 13.449], [-8.894, 4.693, 13.493], [-0.869, 1.864, 13.511], [-1.758, 3.81, 14.231], [-7.964, 0.898, 14.262], [-4.436, 2.863, 14.216], [-13.291, 0.931, 14.283], [-5.292, -0.015, 14.215], [-12.411, 3.692, 14.3], [-15.15, 2.868, 14.31], [-10.633, 5.717, 14.306], [-2.644, 0.847, 14.26], [-15.963, 0.083, 14.309], [-7.055, 3.687, 14.358], [-9.817, 2.832, 14.35], [-8.859, 4.707, 15.436], [-14.199, 4.742, 15.44], [-0.897, 1.91, 15.44], [-3.53, 4.7, 15.465], [-6.174, 1.848, 15.472], [-11.56, 1.879, 15.562], [-12.472, 0.015, 16.699], [-7.114, 0.012, 16.655], [-1.75, 0.043, 16.678], [-13.343, 2.889, 16.697], [-7.962, 2.86, 16.7], [-2.606, 2.857, 16.671], [-15.141, 0.909, 16.698], [-9.768, 0.889, 16.697], [-4.432, 0.893, 16.656], [-16.003, 3.747, 16.694], [-10.635, 3.767, 16.717], [-5.274, 3.73, 16.673], [-14.23, 4.722, 17.946], [-8.86, 4.719, 17.946], [-3.523, 4.721, 17.868], [-0.852, 1.888, 17.942], [-11.548, 1.883, 17.868], [-6.188, 1.875, 17.871], [-9.774, 2.836, 19.104], [-4.425, 2.863, 19.094], [-15.129, 2.85, 19.1], [-10.644, 0.022, 19.102], [-5.286, 0.017, 19.087], [-16.007, 0.012, 19.09], [-12.444, 3.742, 19.1], [-7.089, 3.726, 19.1], [-1.775, 3.756, 19.091], [-13.309, 0.922, 19.098], [-7.944, 0.9, 19.086], [-2.637, 0.901, 19.081], [-11.548, 1.886, 20.296], [-6.19, 1.876, 20.311], [-0.86, 1.887, 20.237], [-14.229, 4.726, 20.258], [-8.874, 4.713, 20.264], [-3.515, 4.729, 20.314], [-7.113, 0.025, 21.499], [-1.741, 0.052, 21.49], [-12.465, 0.027, 21.506], [-7.96, 2.87, 21.501], [-2.608, 2.857, 21.514], [-13.314, 2.872, 21.499], [-9.774, 0.891, 21.507], [-4.428, 0.909, 21.511], [-15.137, 0.918, 21.491], [-10.64, 3.74, 21.496], [-5.283, 3.746, 21.498], [-16.003, 3.746, 21.499]]}}, {"contact_face": "(110)", "contact_strains_percent": [0.7, -3.4], "area_angstrom2": 91.1, "formula": "B39Ge98W70", "electron_barrier_eV": 0.68, "hole_barrier_eV": -0.02, "interface_energy_J_per_m2": 2.32, "rough_electron_barriers_at_the_semiconductors_upper_and_lower_faces_from_the_field_in_its_middle_eV": [0.58, 0.77], "k_mesh": [4, 2, 1], "largest_force_eV_per_angstrom": 0.119, "relaxation_settled": true, "thickest_mixed_layer_angstrom": 0.2, "contact_atoms": 109, "contact_atoms_over_3.6_angstrom_from_the_semiconductors": 69, "structure_from_the_learned_potential": {"lattice_angstrom": [[-8.027, 0.0, 0.0], [-4.013, -11.351, 0.0], [-2.063, -1.724, 38.436]], "species": ["W", "W", "W", "W", "W", "W", "W", "W", "W", "W", "W", "W", "W", "W", "W", "B", "B", "B", "B", "B", "B", "B", "B", "B", "Ge", "W", "W", "W", "W", "W", "Ge", "Ge", "Ge", "Ge", "Ge", "Ge", "Ge", "Ge", "Ge", "Ge", "Ge", "Ge", "Ge", "Ge", "Ge", "Ge", "Ge", "Ge", "Ge", "Ge", "Ge", "Ge", "Ge", "Ge", "Ge", "Ge", "Ge", "Ge", "Ge", "Ge", "Ge", "Ge", "Ge", "Ge", "Ge", "Ge", "Ge", "Ge", "Ge", "Ge", "Ge", "Ge", "Ge", "Ge", "Ge", "Ge", "Ge", "Ge", "Ge", "Ge", "Ge", "Ge", "Ge", "Ge", "Ge", "Ge", "Ge", "Ge", "Ge", "Ge", "Ge", "Ge", "Ge", "Ge", "Ge", "Ge", "Ge", "Ge", "Ge", "Ge", "Ge", "Ge", "Ge", "Ge", "Ge", "Ge", "Ge", "Ge", "Ge", "Ge", "Ge", "Ge", "Ge", "Ge", "Ge", "Ge", "Ge", "Ge", "Ge", "Ge", "Ge", "Ge", "Ge", "Ge", "Ge", "Ge", "Ge", "W", "W", "W", "W", "W", "B", "B", "B", "B", "B", "B", "B", "B", "B", "B", "W", "W", "W", "W", "W", "W", "W", "W", "W", "W", "W", "W", "W", "W", "W", "W", "W", "W", "W", "W", "B", "B", "B", "B", "B", "B", "B", "B", "B", "B", "W", "W", "W", "W", "W", "W", "W", "W", "W", "W", "W", "W", "W", "W", "W", "W", "W", "W", "W", "W", "B", "B", "B", "B", "B", "B", "B", "B", "B", "B", "W", "W", "W", "W", "W"], "cartesian_positions_angstrom": [[-9.715, -7.0, -15.482], [-1.698, -2.464, -15.443], [-5.684, -9.262, -15.432], [-5.704, -4.725, -15.418], [-0.338, -0.171, -15.337], [-4.344, -6.971, -15.324], [-5.692, -0.179, -15.339], [-8.336, -9.24, -15.304], [-8.354, -4.712, -15.317], [-4.341, -2.42, -15.273], [-7.058, -2.482, -14.085], [-7.092, -7.025, -14.052], [-3.048, -4.782, -14.037], [-11.06, -9.315, -14.02], [-2.97, -0.182, -14.006], [-2.797, -7.07, -13.489], [-9.228, -7.968, -13.469], [-1.246, -3.52, -13.476], [-7.066, -0.197, -13.422], [-6.784, -9.353, -13.424], [-2.83, -2.57, -13.422], [-5.309, -5.8, -13.411], [-5.119, -10.312, -13.408], [-6.856, -4.852, -13.398], [-5.201, -1.19, -12.8], [-4.954, -8.101, -12.731], [-8.969, -5.791, -12.683], [-0.977, -1.306, -12.649], [-5.001, -3.639, -12.632], [-8.86, -10.113, -12.554], [-7.789, -3.522, -11.764], [-3.858, -5.964, -11.756], [-7.424, -8.096, -11.587], [-10.519, -8.312, -11.481], [-6.852, -11.278, -11.198], [-2.991, -2.531, -11.193], [-5.238, -9.51, -10.366], [-7.884, -0.278, -10.326], [-8.012, -5.72, -10.092], [-9.555, -10.692, -9.953], [-5.951, -4.172, -10.02], [-1.951, -4.172, -9.641], [-3.961, -5.485, -9.408], [-4.213, -1.158, -8.206], [-9.908, -8.748, -8.177], [-5.957, -8.596, -8.115], [-8.111, -1.328, -8.079], [-7.99, -7.176, -8.056], [-6.113, -2.753, -8.007], [-3.909, -7.304, -7.877], [-2.133, -2.592, -7.843], [-10.033, -9.932, -6.02], [-6.02, -9.932, -6.02], [-6.02, -4.257, -6.02], [-2.007, -4.257, -6.02], [-8.027, -5.676, -6.02], [-4.013, -5.676, -6.02], [-8.027, -11.351, -6.02], [-4.013, -11.351, -6.02], [-8.027, -7.095, -4.013], [-4.013, -7.095, -4.013], [-4.013, -1.419, -4.013], [-8.027, -1.419, -4.013], [-6.02, -2.838, -4.013], [-2.007, -2.838, -4.013], [-6.02, -8.514, -4.013], [-10.033, -8.514, -4.013], [-6.02, -4.257, -2.007], [-2.007, -4.257, -2.007], [-6.02, -9.932, -2.007], [-10.033, -9.932, -2.007], [-8.027, -11.351, -2.007], [-4.013, -11.351, -2.007], [-4.013, -5.676, -2.007], [-8.027, -5.676, -2.007], [-4.013, -1.419, 0.0], [-8.027, -1.419, 0.0], [-4.013, -7.095, 0.0], [-8.027, -7.095, 0.0], [-6.02, -8.514, 0.0], [-10.033, -8.514, 0.0], [-2.007, -2.838, 0.0], [-6.02, -2.838, 0.0], [-6.02, -9.932, 2.007], [-10.033, -9.932, 2.007], [-2.007, -4.257, 2.007], [-6.02, -4.257, 2.007], [-4.013, -5.676, 2.007], [-8.027, -5.676, 2.007], [-4.013, -11.351, 2.007], [-8.027, -11.351, 2.007], [-4.013, -7.095, 4.013], [-8.027, -7.095, 4.013], [-8.027, -1.419, 4.013], [-4.013, -1.419, 4.013], [-2.007, -2.838, 4.013], [-6.02, -2.838, 4.013], [-10.033, -8.514, 4.013], [-6.02, -8.514, 4.013], [-2.007, -4.257, 6.02], [-6.02, -4.257, 6.02], [-10.033, -9.932, 6.02], [-6.02, -9.932, 6.02], [-4.013, -11.351, 6.02], [-8.027, -11.351, 6.02], [-8.027, -5.676, 6.02], [-4.013, -5.676, 6.02], [-2.043, -2.803, 7.951], [-10.111, -8.446, 7.952], [-8.014, -7.151, 7.986], [-4.048, -7.041, 7.974], [-8.006, -1.444, 8.054], [-5.963, -2.882, 8.069], [-5.976, -8.536, 8.134], [-3.977, -1.308, 8.188], [-8.197, -5.616, 9.913], [-2.247, -4.156, 9.986], [-10.747, -9.228, 10.205], [-0.285, -0.202, 10.194], [-5.873, -4.542, 10.044], [-3.872, -6.06, 10.25], [-5.378, -9.229, 10.565], [-2.823, -0.783, 10.736], [-9.206, -10.985, 10.978], [-5.259, -2.414, 11.234], [-8.44, -7.642, 11.423], [-8.411, -2.98, 11.491], [-3.143, -7.664, 12.331], [-3.009, -3.012, 12.382], [-7.177, -9.898, 12.411], [-7.078, -0.889, 12.44], [-7.15, -5.322, 12.445], [-5.314, -8.568, 13.071], [-2.867, -5.443, 13.12], [-9.346, -6.341, 13.119], [-2.831, -0.847, 13.133], [-6.88, -7.63, 13.122], [-5.3, -4.097, 13.176], [-10.912, -9.97, 13.159], [-1.237, -1.748, 13.186], [-9.294, -10.865, 13.174], [-6.852, -3.149, 13.233], [-5.044, -6.358, 13.686], [-5.03, -10.886, 13.723], [-4.99, -1.873, 13.827], [-9.077, -4.18, 13.806], [-9.116, -8.665, 13.814], [-3.746, -4.191, 14.985], [-7.768, -11.005, 15.008], [-3.78, -8.731, 14.982], [-7.778, -6.457, 15.028], [-7.753, -1.922, 15.067], [-6.423, -8.69, 15.128], [-2.369, -1.889, 15.165], [-2.403, -6.444, 15.157], [-10.422, -10.98, 15.167], [-6.402, -4.168, 15.208], [-9.122, -8.75, 16.437], [-5.1, -6.473, 16.38], [-9.115, -4.212, 16.451], [-5.099, -1.942, 16.454], [-5.103, -11.014, 16.39], [-7.222, -7.503, 17.082], [-3.214, -5.224, 17.077], [-7.223, -2.956, 17.111], [-3.204, -0.684, 17.088], [-11.246, -9.761, 17.068], [-4.941, -8.777, 17.067], [-8.951, -6.513, 17.092], [-4.916, -4.244, 17.088], [-0.919, -1.968, 17.104], [-8.941, -11.052, 17.088], [-7.052, -9.804, 17.726], [-3.058, -7.532, 17.728], [-7.052, -5.274, 17.745], [-3.042, -2.991, 17.739], [-7.064, -0.714, 17.747], [-5.759, -7.586, 19.023], [-9.772, -5.32, 19.037], [-5.76, -3.046, 19.059], [-1.742, -0.778, 19.043], [-9.772, -9.858, 19.036], [-4.4, -9.836, 19.105], [-8.413, -7.565, 19.123], [-4.4, -5.295, 19.112], [-8.41, -3.024, 19.135], [-4.399, -0.753, 19.125], [-3.099, -7.615, 20.407], [-7.107, -5.335, 20.43], [-3.097, -3.069, 20.416], [-7.106, -0.805, 20.433], [-7.105, -9.885, 20.412], [-9.23, -6.372, 21.066], [-5.224, -4.1, 21.085], [-1.168, -1.843, 21.086], [-9.224, -10.915, 21.072], [-5.227, -8.639, 21.056], [-6.947, -7.647, 21.065], [-2.94, -5.382, 21.067], [-6.974, -3.093, 21.107], [-2.94, -0.835, 21.068], [-10.95, -9.931, 21.067], [-9.064, -8.671, 21.715], [-5.059, -6.399, 21.728], [-9.073, -4.132, 21.725], [-5.058, -1.863, 21.746], [-5.048, -10.948, 21.732]]}, "structure_relaxed_in_r2scan": {"lattice_angstrom": [[-8.027, 0.0, 0.0], [-4.013, -11.351, 0.0], [-2.049, -1.73, 38.433]], "species": ["W", "W", "W", "W", "W", "W", "W", "W", "W", "W", "W", "W", "W", "W", "W", "B", "B", "B", "B", "B", "B", "B", "B", "B", "Ge", "W", "W", "W", "W", "W", "Ge", "Ge", "Ge", "Ge", "Ge", "Ge", "Ge", "Ge", "Ge", "Ge", "Ge", "Ge", "Ge", "Ge", "Ge", "Ge", "Ge", "Ge", "Ge", "Ge", "Ge", "Ge", "Ge", "Ge", "Ge", "Ge", "Ge", "Ge", "Ge", "Ge", "Ge", "Ge", "Ge", "Ge", "Ge", "Ge", "Ge", "Ge", "Ge", "Ge", "Ge", "Ge", "Ge", "Ge", "Ge", "Ge", "Ge", "Ge", "Ge", "Ge", "Ge", "Ge", "Ge", "Ge", "Ge", "Ge", "Ge", "Ge", "Ge", "Ge", "Ge", "Ge", "Ge", "Ge", "Ge", "Ge", "Ge", "Ge", "Ge", "Ge", "Ge", "Ge", "Ge", "Ge", "Ge", "Ge", "Ge", "Ge", "Ge", "Ge", "Ge", "Ge", "Ge", "Ge", "Ge", "Ge", "Ge", "Ge", "Ge", "Ge", "Ge", "Ge", "Ge", "Ge", "Ge", "Ge", "Ge", "W", "W", "W", "W", "W", "B", "B", "B", "B", "B", "B", "B", "B", "B", "B", "W", "W", "W", "W", "W", "W", "W", "W", "W", "W", "W", "W", "W", "W", "W", "W", "W", "W", "W", "W", "B", "B", "B", "B", "B", "B", "B", "B", "B", "B", "W", "W", "W", "W", "W", "W", "W", "W", "W", "W", "W", "W", "W", "W", "W", "W", "W", "W", "W", "W", "B", "B", "B", "B", "B", "B", "B", "B", "B", "B", "W", "W", "W", "W", "W"], "cartesian_positions_angstrom": [[-9.728, -7.011, -15.504], [-1.703, -2.475, -15.455], [-5.696, -9.267, -15.455], [-5.702, -4.739, -15.469], [-0.346, -0.17, -15.331], [-4.342, -6.957, -15.321], [-5.7, -0.177, -15.414], [-8.342, -9.225, -15.293], [-8.334, -4.693, -15.309], [-4.333, -2.4, -15.278], [-7.058, -2.453, -14.099], [-7.093, -7.031, -14.045], [-3.055, -4.795, -14.052], [-11.081, -9.336, -14.019], [-2.982, -0.207, -13.993], [-2.81, -7.073, -13.506], [-9.253, -7.966, -13.492], [-1.236, -3.538, -13.487], [-7.015, -0.198, -13.459], [-6.785, -9.361, -13.423], [-2.826, -2.584, -13.412], [-5.303, -5.803, -13.415], [-5.144, -10.314, -13.442], [-6.843, -4.854, -13.415], [-5.233, -1.165, -12.773], [-4.961, -8.116, -12.747], [-8.965, -5.775, -12.729], [-0.944, -1.329, -12.679], [-4.985, -3.618, -12.692], [-8.855, -10.088, -12.577], [-7.728, -3.556, -11.792], [-3.886, -5.95, -11.759], [-7.362, -8.162, -11.547], [-10.528, -8.294, -11.457], [-6.899, -11.332, -11.145], [-3.033, -2.557, -11.207], [-5.241, -9.554, -10.355], [-7.866, -0.309, -10.333], [-8.082, -5.741, -10.113], [-9.533, -10.722, -9.917], [-5.99, -4.215, -9.988], [-1.987, -4.148, -9.626], [-3.972, -5.507, -9.418], [-4.222, -1.177, -8.186], [-9.903, -8.766, -8.172], [-5.955, -8.606, -8.114], [-8.102, -1.318, -8.066], [-7.997, -7.187, -8.055], [-6.116, -2.761, -8.005], [-3.903, -7.324, -7.876], [-2.123, -2.586, -7.831], [-10.033, -9.932, -6.02], [-6.02, -9.932, -6.02], [-6.02, -4.257, -6.02], [-2.007, -4.257, -6.02], [-8.027, -5.676, -6.02], [-4.013, -5.676, -6.02], [-8.027, -11.351, -6.02], [-4.013, -11.351, -6.02], [-8.027, -7.095, -4.013], [-4.013, -7.095, -4.013], [-4.013, -1.419, -4.013], [-8.027, -1.419, -4.013], [-6.02, -2.838, -4.013], [-2.007, -2.838, -4.013], [-6.02, -8.514, -4.013], [-10.033, -8.514, -4.013], [-6.02, -4.257, -2.007], [-2.007, -4.257, -2.007], [-6.02, -9.932, -2.007], [-10.033, -9.932, -2.007], [-8.027, -11.351, -2.007], [-4.013, -11.351, -2.007], [-4.013, -5.676, -2.007], [-8.027, -5.676, -2.007], [-4.013, -1.419, 0.0], [-8.027, -1.419, 0.0], [-4.013, -7.095, 0.0], [-8.027, -7.095, 0.0], [-6.02, -8.514, 0.0], [-10.033, -8.514, 0.0], [-2.007, -2.838, 0.0], [-6.02, -2.838, 0.0], [-6.02, -9.932, 2.007], [-10.033, -9.932, 2.007], [-2.007, -4.257, 2.007], [-6.02, -4.257, 2.007], [-4.013, -5.676, 2.007], [-8.027, -5.676, 2.007], [-4.013, -11.351, 2.007], [-8.027, -11.351, 2.007], [-4.013, -7.095, 4.013], [-8.027, -7.095, 4.013], [-8.027, -1.419, 4.013], [-4.013, -1.419, 4.013], [-2.007, -2.838, 4.013], [-6.02, -2.838, 4.013], [-10.033, -8.514, 4.013], [-6.02, -8.514, 4.013], [-2.007, -4.257, 6.02], [-6.02, -4.257, 6.02], [-10.033, -9.932, 6.02], [-6.02, -9.932, 6.02], [-4.013, -11.351, 6.02], [-8.027, -11.351, 6.02], [-8.027, -5.676, 6.02], [-4.013, -5.676, 6.02], [-2.036, -2.831, 7.965], [-10.114, -8.425, 7.93], [-8.002, -7.15, 7.984], [-4.051, -7.014, 7.975], [-8.028, -1.436, 8.062], [-5.981, -2.886, 8.063], [-5.953, -8.532, 8.131], [-3.968, -1.345, 8.155], [-8.182, -5.631, 9.922], [-2.216, -4.141, 10.035], [-10.663, -9.084, 10.217], [-0.353, -0.252, 10.246], [-5.846, -4.518, 10.054], [-3.858, -6.074, 10.264], [-5.342, -9.24, 10.558], [-2.919, -0.822, 10.681], [-9.257, -10.96, 10.988], [-5.236, -2.388, 11.219], [-8.445, -7.663, 11.402], [-8.401, -2.981, 11.488], [-3.175, -7.659, 12.359], [-3.009, -3.013, 12.432], [-7.181, -9.887, 12.415], [-7.099, -0.878, 12.474], [-7.164, -5.317, 12.437], [-5.316, -8.561, 13.059], [-2.872, -5.453, 13.137], [-9.354, -6.376, 13.124], [-2.827, -0.835, 13.151], [-6.88, -7.627, 13.107], [-5.304, -4.087, 13.189], [-10.928, -9.962, 13.192], [-1.232, -1.764, 13.2], [-9.316, -10.87, 13.161], [-6.887, -3.147, 13.25], [-5.048, -6.348, 13.675], [-5.03, -10.879, 13.731], [-4.994, -1.852, 13.814], [-9.072, -4.203, 13.803], [-9.106, -8.677, 13.815], [-3.746, -4.208, 14.985], [-7.781, -11.012, 15.007], [-3.783, -8.751, 14.987], [-7.791, -6.464, 15.036], [-7.772, -1.938, 15.059], [-6.416, -8.676, 15.138], [-2.377, -1.89, 15.199], [-2.398, -6.445, 15.178], [-10.408, -10.985, 15.191], [-6.399, -4.152, 15.228], [-9.122, -8.76, 16.439], [-5.098, -6.488, 16.392], [-9.122, -4.225, 16.469], [-5.103, -1.955, 16.452], [-5.112, -11.033, 16.403], [-7.205, -7.512, 17.071], [-3.206, -5.233, 17.071], [-7.221, -2.968, 17.103], [-3.2, -0.687, 17.079], [-11.236, -9.776, 17.062], [-4.951, -8.778, 17.065], [-8.957, -6.515, 17.093], [-4.912, -4.247, 17.081], [-0.921, -1.973, 17.106], [-8.944, -11.049, 17.09], [-7.046, -9.806, 17.722], [-3.051, -7.542, 17.728], [-7.037, -5.273, 17.738], [-3.036, -2.989, 17.735], [-7.058, -0.721, 17.742], [-5.752, -7.596, 19.021], [-9.769, -5.33, 19.034], [-5.756, -3.054, 19.046], [-1.74, -0.786, 19.039], [-9.77, -9.867, 19.038], [-4.387, -9.834, 19.109], [-8.395, -7.563, 19.112], [-4.392, -5.286, 19.118], [-8.398, -3.027, 19.14], [-4.387, -0.748, 19.129], [-3.092, -7.628, 20.418], [-7.104, -5.353, 20.43], [-3.103, -3.088, 20.425], [-7.102, -0.819, 20.436], [-7.099, -9.899, 20.416], [-9.222, -6.377, 21.059], [-5.221, -4.1, 21.084], [-1.194, -1.836, 21.079], [-9.218, -10.921, 21.071], [-5.218, -8.647, 21.051], [-6.94, -7.651, 21.06], [-2.924, -5.39, 21.071], [-6.934, -3.112, 21.097], [-2.923, -0.843, 21.07], [-10.942, -9.935, 21.071], [-9.05, -8.669, 21.71], [-5.04, -6.398, 21.703], [-9.046, -4.123, 21.709], [-5.034, -1.853, 21.742], [-5.034, -10.937, 21.727]]}}, {"contact_face": "(110)", "contact_strains_percent": [2.1, -4.6], "area_angstrom2": 91.1, "formula": "B39Ge110W79", "electron_barrier_eV": 0.68, "hole_barrier_eV": -0.03, "interface_energy_J_per_m2": 2.27, "rough_electron_barriers_at_the_semiconductors_upper_and_lower_faces_from_the_field_in_its_middle_eV": [0.82, 0.53], "k_mesh": [4, 2, 1], "largest_force_eV_per_angstrom": 0.091, "relaxation_settled": true, "thickest_mixed_layer_angstrom": 0.0, "contact_atoms": 118, "contact_atoms_over_3.6_angstrom_from_the_semiconductors": 81, "structure_from_the_learned_potential": {"lattice_angstrom": [[-8.027, 0.0, 0.0], [-4.013, -11.351, 0.0], [2.539, 2.182, 43.426]], "species": ["W", "W", "W", "W", "W", "B", "B", "B", "B", "B", "B", "B", "B", "B", "B", "W", "W", "W", "W", "W", "W", "W", "W", "W", "W", "W", "W", "W", "W", "Ge", "Ge", "Ge", "Ge", "Ge", "Ge", "Ge", "Ge", "Ge", "Ge", "Ge", "Ge", "Ge", "Ge", "Ge", "Ge", "Ge", "Ge", "Ge", "Ge", "Ge", "Ge", "Ge", "Ge", "Ge", "Ge", "Ge", "Ge", "Ge", "Ge", "Ge", "Ge", "Ge", "Ge", "Ge", "Ge", "Ge", "Ge", "Ge", "Ge", "Ge", "Ge", "Ge", "Ge", "Ge", "Ge", "Ge", "Ge", "Ge", "Ge", "Ge", "Ge", "Ge", "Ge", "Ge", "Ge", "Ge", "Ge", "Ge", "Ge", "Ge", "Ge", "Ge", "Ge", "Ge", "Ge", "Ge", "Ge", "Ge", "Ge", "Ge", "Ge", "Ge", "Ge", "Ge", "Ge", "Ge", "Ge", "Ge", "Ge", "Ge", "Ge", "Ge", "Ge", "Ge", "Ge", "Ge", "Ge", "Ge", "Ge", "Ge", "Ge", "Ge", "Ge", "Ge", "Ge", "Ge", "Ge", "Ge", "Ge", "Ge", "Ge", "Ge", "Ge", "Ge", "Ge", "Ge", "Ge", "Ge", "W", "W", "W", "W", "W", "Ge", "B", "B", "B", "B", "B", "B", "B", "B", "B", "W", "W", "W", "W", "W", "W", "W", "W", "W", "W", "W", "W", "W", "W", "W", "W", "W", "W", "W", "W", "B", "B", "B", "B", "B", "B", "B", "B", "B", "B", "W", "W", "W", "W", "W", "W", "W", "W", "W", "W", "W", "W", "W", "W", "W", "W", "W", "W", "W", "W", "B", "B", "B", "B", "B", "B", "B", "B", "B", "B", "W", "W", "W", "W", "W", "W", "W", "W", "W", "W", "W", "W", "W", "W", "W"], "cartesian_positions_angstrom": [[-3.598, -3.772, -18.743], [-3.603, -8.333, -18.694], [-7.593, -6.016, -18.705], [-7.597, -10.604, -18.681], [-7.602, -1.502, -18.685], [-9.55, -7.265, -18.124], [-9.574, -9.322, -18.081], [-1.58, -2.827, -18.077], [-5.549, -0.486, -18.044], [-9.607, -4.734, -18.06], [-1.539, -0.287, -18.033], [-5.554, -5.002, -18.045], [-5.562, -7.06, -18.04], [-5.556, -2.544, -18.042], [-5.581, -9.589, -17.99], [-3.499, -6.008, -17.411], [-7.535, -8.292, -17.404], [-3.495, -1.559, -17.349], [-7.529, -3.77, -17.319], [-11.554, -10.605, -17.271], [-8.946, -10.539, -16.193], [-9.046, -5.922, -16.203], [-0.99, -1.728, -16.182], [-10.265, -8.203, -16.189], [-4.7, -3.771, -16.162], [-4.927, -8.304, -16.11], [-6.248, -1.521, -16.098], [-6.227, -5.98, -16.056], [-6.231, -10.72, -16.012], [-2.287, -3.784, -14.824], [-7.689, -8.314, -14.807], [-3.967, -1.074, -14.662], [-3.858, -6.214, -14.657], [-6.634, -3.638, -14.457], [-10.652, -9.768, -14.203], [-0.127, -0.433, -14.154], [-7.954, -5.689, -13.951], [-5.452, -9.544, -13.891], [-2.038, -3.038, -12.246], [-3.999, -1.568, -12.194], [-3.888, -6.894, -12.138], [-10.062, -8.517, -12.062], [-6.088, -2.849, -12.085], [-7.998, -7.122, -11.957], [-8.14, -1.516, -11.95], [-5.847, -8.351, -11.827], [-4.003, -0.01, -10.199], [-1.999, -4.231, -10.074], [-10.048, -9.95, -10.073], [-6.027, -4.257, -10.062], [-3.986, -5.622, -10.053], [-0.018, -0.025, -10.015], [-8.04, -5.666, -9.98], [-6.001, -9.934, -9.981], [-4.008, -1.38, -8.096], [-2.009, -2.825, -8.048], [-4.008, -7.086, -8.056], [-10.037, -8.54, -8.043], [-6.003, -2.838, -8.045], [-8.017, -1.429, -8.011], [-8.039, -7.101, -8.007], [-6.025, -8.506, -7.999], [-10.033, -9.932, -6.02], [-6.02, -9.932, -6.02], [-6.02, -4.257, -6.02], [-2.007, -4.257, -6.02], [-8.027, -5.676, -6.02], [-4.013, -5.676, -6.02], [-8.027, -11.351, -6.02], [-4.013, -11.351, -6.02], [-8.027, -7.095, -4.013], [-4.013, -7.095, -4.013], [-4.013, -1.419, -4.013], [-8.027, -1.419, -4.013], [-6.02, -2.838, -4.013], [-2.007, -2.838, -4.013], [-6.02, -8.514, -4.013], [-10.033, -8.514, -4.013], [-6.02, -4.257, -2.007], [-2.007, -4.257, -2.007], [-6.02, -9.932, -2.007], [-10.033, -9.932, -2.007], [-8.027, -11.351, -2.007], [-4.013, -11.351, -2.007], [-4.013, -5.676, -2.007], [-8.027, -5.676, -2.007], [-4.013, -1.419, 0.0], [-8.027, -1.419, 0.0], [-4.013, -7.095, 0.0], [-8.027, -7.095, 0.0], [-6.02, -8.514, 0.0], [-10.033, -8.514, 0.0], [-2.007, -2.838, 0.0], [-6.02, -2.838, 0.0], [-6.02, -9.932, 2.007], [-10.033, -9.932, 2.007], [-2.007, -4.257, 2.007], [-6.02, -4.257, 2.007], [-4.013, -5.676, 2.007], [-8.027, -5.676, 2.007], [-4.013, -11.351, 2.007], [-8.027, -11.351, 2.007], [-4.013, -7.095, 4.013], [-8.027, -7.095, 4.013], [-8.027, -1.419, 4.013], [-4.013, -1.419, 4.013], [-2.007, -2.838, 4.013], [-6.02, -2.838, 4.013], [-10.033, -8.514, 4.013], [-6.02, -8.514, 4.013], [-2.007, -4.257, 6.02], [-6.02, -4.257, 6.02], [-10.033, -9.932, 6.02], [-6.02, -9.932, 6.02], [-4.013, -11.351, 6.02], [-8.027, -11.351, 6.02], [-8.027, -5.676, 6.02], [-4.013, -5.676, 6.02], [-6.129, -2.623, 7.852], [-7.866, -7.354, 7.846], [-9.985, -8.496, 7.973], [-3.97, -7.108, 8.058], [-4.064, -1.359, 8.087], [-2.059, -2.82, 8.126], [-5.814, -8.775, 8.202], [-8.181, -1.217, 8.172], [-5.945, -4.441, 9.376], [-8.059, -5.636, 9.477], [-4.532, -10.572, 9.938], [-1.95, -4.259, 10.167], [-3.999, -5.752, 10.176], [-10.133, -9.646, 10.112], [-4.955, -0.517, 10.257], [-6.241, -3.734, 11.665], [-7.737, -1.418, 11.617], [-7.568, -6.509, 11.696], [-7.479, -10.474, 11.637], [-3.697, -8.343, 11.76], [-8.864, -3.885, 12.586], [-5.212, -1.517, 12.68], [-5.078, -6.168, 12.714], [-9.169, -8.456, 12.704], [-5.112, -10.64, 12.708], [-3.016, -2.693, 12.762], [-2.981, -6.995, 13.41], [-7.054, -0.2, 13.423], [-3.031, -5.188, 13.426], [-7.016, -7.529, 13.478], [-11.058, -9.758, 13.454], [-3.014, -0.515, 13.443], [-7.033, -9.326, 13.493], [-6.998, -4.889, 13.502], [-7.03, -2.865, 13.55], [-9.007, -6.112, 14.013], [-0.975, -1.571, 14.047], [-9.038, -10.658, 14.064], [-4.972, -3.909, 14.056], [-5.004, -8.418, 14.115], [-10.402, -8.399, 15.336], [-2.35, -3.869, 15.318], [-6.38, -1.582, 15.364], [-6.395, -10.671, 15.376], [-3.669, -1.605, 15.382], [-6.384, -6.15, 15.377], [-3.678, -6.137, 15.446], [-11.718, -10.676, 15.458], [-7.711, -8.398, 15.487], [-7.681, -3.87, 15.473], [-5.045, -3.866, 16.726], [-9.064, -6.132, 16.726], [-5.055, -8.406, 16.759], [-9.065, -10.677, 16.744], [-1.034, -1.595, 16.723], [-11.042, -9.445, 17.4], [-3.022, -0.392, 17.388], [-7.024, -2.633, 17.398], [-3.009, -4.9, 17.382], [-7.029, -7.177, 17.416], [-7.031, -0.551, 17.403], [-3.012, -2.816, 17.369], [-7.025, -5.097, 17.407], [-3.016, -7.363, 17.4], [-7.034, -9.63, 17.414], [-5.012, -10.681, 18.06], [-5.0, -1.597, 18.04], [-9.02, -3.864, 18.045], [-5.0, -6.13, 18.059], [-9.026, -8.402, 18.058], [-10.394, -10.675, 19.383], [-2.366, -1.596, 19.371], [-6.376, -3.864, 19.376], [-2.366, -6.135, 19.378], [-6.38, -8.406, 19.393], [-7.689, -1.595, 19.405], [-3.674, -3.864, 19.399], [-7.692, -6.135, 19.415], [-3.678, -8.405, 19.418], [-7.691, -10.676, 19.415], [-5.04, -1.593, 20.734], [-9.057, -3.867, 20.731], [-5.041, -6.138, 20.741], [-9.058, -8.407, 20.748], [-5.043, -10.671, 20.742], [-3.021, -7.221, 21.4], [-7.038, -9.478, 21.402], [-7.034, -0.405, 21.389], [-3.024, -2.669, 21.39], [-7.035, -4.939, 21.382], [-11.048, -9.587, 21.4], [-3.024, -0.518, 21.393], [-7.034, -2.783, 21.383], [-3.024, -5.058, 21.39], [-7.041, -7.341, 21.397], [-5.018, -8.405, 22.054], [-9.03, -10.676, 22.046], [-1.004, -1.593, 22.022], [-5.013, -3.863, 22.033], [-9.031, -6.135, 22.042], [-10.391, -8.406, 23.4], [-6.379, -10.672, 23.379], [-6.379, -1.595, 23.375], [-2.367, -3.865, 23.365], [-6.374, -6.139, 23.344], [-11.705, -10.677, 23.407], [-3.686, -1.588, 23.425], [-7.695, -3.865, 23.391], [-3.68, -6.135, 23.414], [-7.708, -8.407, 23.428]]}, "structure_relaxed_in_r2scan": {"lattice_angstrom": [[-8.027, 0.0, 0.0], [-4.013, -11.351, 0.0], [2.558, 2.171, 43.364]], "species": ["W", "W", "W", "W", "W", "B", "B", "B", "B", "B", "B", "B", "B", "B", "B", "W", "W", "W", "W", "W", "W", "W", "W", "W", "W", "W", "W", "W", "W", "Ge", "Ge", "Ge", "Ge", "Ge", "Ge", "Ge", "Ge", "Ge", "Ge", "Ge", "Ge", "Ge", "Ge", "Ge", "Ge", "Ge", "Ge", "Ge", "Ge", "Ge", "Ge", "Ge", "Ge", "Ge", "Ge", "Ge", "Ge", "Ge", "Ge", "Ge", "Ge", "Ge", "Ge", "Ge", "Ge", "Ge", "Ge", "Ge", "Ge", "Ge", "Ge", "Ge", "Ge", "Ge", "Ge", "Ge", "Ge", "Ge", "Ge", "Ge", "Ge", "Ge", "Ge", "Ge", "Ge", "Ge", "Ge", "Ge", "Ge", "Ge", "Ge", "Ge", "Ge", "Ge", "Ge", "Ge", "Ge", "Ge", "Ge", "Ge", "Ge", "Ge", "Ge", "Ge", "Ge", "Ge", "Ge", "Ge", "Ge", "Ge", "Ge", "Ge", "Ge", "Ge", "Ge", "Ge", "Ge", "Ge", "Ge", "Ge", "Ge", "Ge", "Ge", "Ge", "Ge", "Ge", "Ge", "Ge", "Ge", "Ge", "Ge", "Ge", "Ge", "Ge", "Ge", "Ge", "Ge", "Ge", "W", "W", "W", "W", "W", "Ge", "B", "B", "B", "B", "B", "B", "B", "B", "B", "W", "W", "W", "W", "W", "W", "W", "W", "W", "W", "W", "W", "W", "W", "W", "W", "W", "W", "W", "W", "B", "B", "B", "B", "B", "B", "B", "B", "B", "B", "W", "W", "W", "W", "W", "W", "W", "W", "W", "W", "W", "W", "W", "W", "W", "W", "W", "W", "W", "W", "B", "B", "B", "B", "B", "B", "B", "B", "B", "B", "W", "W", "W", "W", "W", "W", "W", "W", "W", "W", "W", "W", "W", "W", "W"], "cartesian_positions_angstrom": [[-3.628, -3.773, -18.712], [-3.65, -8.313, -18.67], [-7.647, -6.021, -18.686], [-7.648, -10.606, -18.672], [-7.653, -1.489, -18.663], [-9.566, -7.297, -18.09], [-9.59, -9.284, -18.065], [-1.618, -2.854, -18.023], [-5.562, -0.508, -18.012], [-9.635, -4.714, -18.005], [-1.567, -0.234, -18.011], [-5.58, -5.014, -18.011], [-5.587, -7.017, -18.023], [-5.572, -2.536, -18.007], [-5.62, -9.609, -17.968], [-3.513, -6.005, -17.354], [-7.539, -8.292, -17.399], [-3.507, -1.557, -17.32], [-7.568, -3.764, -17.308], [-11.58, -10.566, -17.268], [-8.953, -10.557, -16.19], [-9.072, -5.957, -16.172], [-0.982, -1.64, -16.174], [-10.297, -8.254, -16.139], [-4.697, -3.769, -16.12], [-4.971, -8.287, -16.101], [-6.294, -1.527, -16.07], [-6.27, -5.964, -16.031], [-6.245, -10.688, -15.98], [-2.11, -3.744, -14.904], [-7.757, -8.271, -14.828], [-3.964, -1.073, -14.647], [-3.892, -6.275, -14.656], [-6.518, -3.672, -14.306], [-10.641, -9.834, -14.127], [-0.182, -0.408, -14.056], [-8.046, -5.553, -13.893], [-5.481, -9.526, -13.861], [-1.982, -3.111, -12.264], [-3.922, -1.578, -12.192], [-3.864, -6.892, -12.124], [-10.049, -8.543, -12.062], [-6.024, -2.841, -12.01], [-7.999, -7.12, -11.974], [-8.123, -1.552, -11.919], [-5.853, -8.312, -11.824], [-3.98, -0.014, -10.196], [-1.972, -4.238, -10.058], [-10.035, -9.97, -10.066], [-6.018, -4.281, -10.026], [-3.963, -5.618, -10.024], [-0.015, -0.029, -10.008], [-8.037, -5.686, -9.979], [-5.992, -9.925, -9.99], [-3.994, -1.385, -8.093], [-1.997, -2.82, -8.044], [-3.997, -7.104, -8.05], [-10.024, -8.545, -8.041], [-5.993, -2.831, -8.037], [-8.01, -1.428, -8.005], [-8.029, -7.109, -8.002], [-6.017, -8.509, -7.999], [-10.033, -9.932, -6.02], [-6.02, -9.932, -6.02], [-6.02, -4.257, -6.02], [-2.007, -4.257, -6.02], [-8.027, -5.676, -6.02], [-4.013, -5.676, -6.02], [-8.027, -11.351, -6.02], [-4.013, -11.351, -6.02], [-8.027, -7.095, -4.013], [-4.013, -7.095, -4.013], [-4.013, -1.419, -4.013], [-8.027, -1.419, -4.013], [-6.02, -2.838, -4.013], [-2.007, -2.838, -4.013], [-6.02, -8.514, -4.013], [-10.033, -8.514, -4.013], [-6.02, -4.257, -2.007], [-2.007, -4.257, -2.007], [-6.02, -9.932, -2.007], [-10.033, -9.932, -2.007], [-8.027, -11.351, -2.007], [-4.013, -11.351, -2.007], [-4.013, -5.676, -2.007], [-8.027, -5.676, -2.007], [-4.013, -1.419, 0.0], [-8.027, -1.419, 0.0], [-4.013, -7.095, 0.0], [-8.027, -7.095, 0.0], [-6.02, -8.514, 0.0], [-10.033, -8.514, 0.0], [-2.007, -2.838, 0.0], [-6.02, -2.838, 0.0], [-6.02, -9.932, 2.007], [-10.033, -9.932, 2.007], [-2.007, -4.257, 2.007], [-6.02, -4.257, 2.007], [-4.013, -5.676, 2.007], [-8.027, -5.676, 2.007], [-4.013, -11.351, 2.007], [-8.027, -11.351, 2.007], [-4.013, -7.095, 4.013], [-8.027, -7.095, 4.013], [-8.027, -1.419, 4.013], [-4.013, -1.419, 4.013], [-2.007, -2.838, 4.013], [-6.02, -2.838, 4.013], [-10.033, -8.514, 4.013], [-6.02, -8.514, 4.013], [-2.007, -4.257, 6.02], [-6.02, -4.257, 6.02], [-10.033, -9.932, 6.02], [-6.02, -9.932, 6.02], [-4.013, -11.351, 6.02], [-8.027, -11.351, 6.02], [-8.027, -5.676, 6.02], [-4.013, -5.676, 6.02], [-6.138, -2.62, 7.854], [-7.85, -7.352, 7.85], [-9.976, -8.482, 7.972], [-3.956, -7.077, 8.061], [-4.054, -1.384, 8.069], [-2.036, -2.829, 8.146], [-5.782, -8.748, 8.179], [-8.173, -1.188, 8.197], [-5.985, -4.433, 9.392], [-8.088, -5.648, 9.483], [-4.564, -10.459, 9.989], [-1.959, -4.264, 10.196], [-4.035, -5.73, 10.188], [-10.034, -9.595, 10.146], [-4.906, -0.515, 10.26], [-6.282, -3.676, 11.651], [-7.758, -1.409, 11.557], [-7.538, -6.568, 11.658], [-7.468, -10.473, 11.639], [-3.702, -8.362, 11.71], [-8.922, -3.888, 12.645], [-5.228, -1.528, 12.704], [-5.042, -6.192, 12.726], [-9.143, -8.464, 12.718], [-5.116, -10.62, 12.731], [-3.023, -2.642, 12.67], [-2.974, -7.007, 13.378], [-7.064, -0.213, 13.39], [-3.001, -5.189, 13.415], [-7.008, -7.531, 13.47], [-11.062, -9.763, 13.438], [-3.019, -0.531, 13.44], [-7.019, -9.313, 13.465], [-7.014, -4.853, 13.503], [-7.046, -2.904, 13.566], [-8.992, -6.134, 14.003], [-0.97, -1.592, 14.035], [-9.046, -10.663, 14.055], [-4.948, -3.926, 14.023], [-4.995, -8.423, 14.114], [-10.433, -8.415, 15.311], [-2.361, -3.875, 15.296], [-6.403, -1.582, 15.328], [-6.415, -10.67, 15.34], [-3.677, -1.624, 15.398], [-6.411, -6.163, 15.333], [-3.678, -6.142, 15.455], [-11.731, -10.688, 15.48], [-7.723, -8.41, 15.489], [-7.676, -3.875, 15.503], [-5.089, -3.877, 16.708], [-9.104, -6.146, 16.724], [-5.1, -8.411, 16.757], [-9.102, -10.691, 16.738], [-1.086, -1.606, 16.713], [-11.057, -9.402, 17.382], [-3.036, -0.336, 17.37], [-7.038, -2.566, 17.387], [-3.026, -4.849, 17.361], [-7.042, -7.126, 17.396], [-7.045, -0.62, 17.384], [-3.026, -2.882, 17.348], [-7.034, -5.178, 17.388], [-3.03, -7.424, 17.382], [-7.048, -9.709, 17.391], [-4.986, -10.689, 18.034], [-4.975, -1.608, 18.013], [-8.993, -3.873, 18.022], [-4.975, -6.133, 18.031], [-9.002, -8.416, 18.03], [-10.401, -10.686, 19.327], [-2.384, -1.604, 19.307], [-6.391, -3.876, 19.316], [-2.383, -6.141, 19.314], [-6.392, -8.411, 19.336], [-7.696, -1.599, 19.427], [-3.683, -3.867, 19.414], [-7.704, -6.148, 19.434], [-3.681, -8.416, 19.439], [-7.698, -10.68, 19.44], [-5.096, -1.598, 20.713], [-9.118, -3.87, 20.713], [-5.096, -6.145, 20.714], [-9.11, -8.41, 20.725], [-5.1, -10.683, 20.726], [-3.029, -7.114, 21.375], [-7.05, -9.392, 21.382], [-7.042, -0.308, 21.372], [-3.038, -2.579, 21.37], [-7.054, -4.851, 21.358], [-11.058, -9.704, 21.374], [-3.034, -0.624, 21.372], [-7.043, -2.895, 21.356], [-3.032, -5.16, 21.363], [-7.047, -7.442, 21.375], [-4.98, -8.41, 22.014], [-8.992, -10.681, 22.007], [-0.97, -1.603, 21.996], [-4.98, -3.877, 21.986], [-8.991, -6.138, 22.013], [-10.407, -8.406, 23.339], [-6.394, -10.686, 23.334], [-6.375, -1.604, 23.309], [-2.384, -3.861, 23.309], [-6.392, -6.144, 23.283], [-11.707, -10.692, 23.418], [-3.699, -1.6, 23.436], [-7.698, -3.859, 23.401], [-3.69, -6.133, 23.415], [-7.715, -8.41, 23.439]]}}], "notes_on_the_results": {"notes": ["at electron barriers under 0.28 eV the Fermi level is inside r²SCAN's own conduction band, whose electrons may hold the barrier up", "at hole barriers under 0.02 eV the Fermi level is inside r²SCAN's own valence band, whose holes may hold the barrier up", "the search could add or remove atoms at the chemical potentials given, as if from a reservoir, and the interface energy includes what that gained; had the two crystals been their only source, with pure elements left over, the same cells would give 2.10 J/m², or less if those elements reacted in turn"]}, "run_times": ["structure search with the learned potential PET-MAD, 4 runs (194 to 228 atoms): 690 to 1,258 s each on 16 vCPUs (AMD EPYC, Intel Xeon).", "r²SCAN relaxation in our DFT code, 3 runs (194 to 207 atoms): 520 to 845 s each on 16 vCPUs (AMD EPYC, Intel Xeon).", "r²SCAN single point in our DFT code (194 atoms): 240 s on 60 vCPUs (AMD EPYC).", "r²SCAN single point in our DFT code, 3 runs (195 to 228 atoms): 133 to 223 s each on 60 vCPUs (AMD EPYC).", "r²SCAN relaxation in our DFT code (228 atoms): 492 s on 60 vCPUs (AMD EPYC)."]}